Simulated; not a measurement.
{"formula": "Li3GaSiO5", "space_group": "Pna2_1", "property": "lattice thermal conductivity", "of": {"temperature_K": 300}, "method": {"name": "the phonons' Boltzmann equation with three-phonon, four-phonon and isotope scattering, and wave-like tunnelling between branches, on forces from r²SCAN", "program": "The DFT code, phono3py 4.13 and FourPhonon 1.3, with our own scripts for the force constants", "known_error": "In our test of r²SCAN near 300 K on 44 crystals that are bonded in three dimensions, it lay typically 13% above single crystals' measured values and 50% above polycrystals', and one in ten was off by a factor of 2."}, "notes": ["The conductivity is a mean over directions, for the perfect lattice as it is at 0 K, whether or not that survives to this temperature.", "The force constants were fitted to the forces in 70 randomly displaced supercells, with Born charges found by perturbation theory with r²SCAN.", "The strongest bonds set the cubic forces' share, which says little of a loosely held atom.", "The carriers' medians are weighted by the heat that each mode carries, and that of the free path needn't be the product of the other two. These medians follow whichever modes still carry the heat, so more scattering can raise them.", "Branches are counted from the lowest at each wavevector.", "The phonons' mesh has 105 wavevectors, and a listed mode's share of the heat is that of all its equivalent wavevectors together. The modes nearest Γ also stand for the longer waves that the mesh misses, so their shares, and those of the lowest frequencies, depend on the mesh.", "Tunnelling between branches is in the conductivity, and is left out of the shares of the heat and of the medians.", "The crystal is taken as perfectly ordered, and any mixing of its elements on one kind of site, as in a solid solution, would usually lower the conductivity, and greatly if their masses differ widely.", "An element's sites are numbered in the order in which the structure lists them.", "Wavevectors q are in the reciprocal axes of the conventional cell.", "The remaining notes are on the crystal's structure and ground state.", "The gap in r²SCAN is typically 20 to 30% too narrow, by our tests."], "structure": {"cell": {"a": 5.376, "b": 15.544, "c": 4.846}, "sites": [["Li", "4a", 0.1647, 0.0053, 0], ["Li", "4a", 0.167, 0.593, 0.0032], ["Li", "4a", 0.1776, 0.1952, 0.0035], ["Ga", "4a", 0.1684, 0.8009, 0.0049], ["Si", "4a", 0.1665, 0.4024, 0.9997], ["O", "4a", 0.119, 0.6015, 0.4017], ["O", "4a", 0.1597, 0.2034, 0.4076], ["O", "4a", 0.1821, 0.3949, 0.3427], ["O", "4a", 0.1838, 0.9859, 0.3994], ["O", "4a", 0.1867, 0.8132, 0.3876]], "relaxed_in": "r²SCAN", "starting_structure": "a calculated one from the Materials Project"}, "values": {"conductivity_W_per_m_K": 11, "conductivity_by_axis_W_per_m_K": {"a": 11, "b": 8.3, "c": 15}, "isotopically_pure_conductivity_W_per_m_K": 12, "conductivity_in_100_nm_grains_W_per_m_K": 6.4, "conductivity_by_axis_within_one_100_nm_grain_W_per_m_K": {"a": 6.4, "b": 4.1, "c": 8.8}, "frequency_below_which_heat_is_carried_in_100_nm_grains_cm-1": {"50%": 94, "90%": 218}, "percent_of_heat_by_the_lowest_three_branches_in_100_nm_grains": 50, "lattice_thermal_diffusivity_mm2_per_s": 4.1, "isochoric_heat_capacity_MJ_per_m3_K": 2.78, "heat_carriers": {"median_free_path_nm": 76, "median_speed_km_per_s": 3.6, "median_lifetime_ps": 20, "percent_of_heat_capacity_that_carries_half_the_heat": 0.81}, "frequency_below_which_heat_is_carried_cm-1": {"50%": 74, "90%": 158}, "percent_of_heat_by_frequency_cm-1": {"0 to 50": 26, "50 to 75": 26, "75 to 100": 21, "100 to 125": 12, "125 to 150": 5, "150 to 175": 2, "175 to 200": 2, "200 to 225": 2, "225 to 250": 1, "over 250": 4}, "percent_of_heat_by_branch": {"1": 28, "2": 26, "3": 11, "4": 8, "5": 8, "6": 4, "7 to 120": 16}, "modes_that_carry_the_most_heat": [{"branch": 1, "at": "q = (0, 0, 1/7)", "equivalent_wavevectors": 2, "frequency_cm-1": 38, "speed_km_per_s": 3.8, "lifetime_ps": 83, "percent_of_heat": 3.9}, {"branch": 1, "at": "q = (0, 1/3, 0)", "equivalent_wavevectors": 2, "frequency_cm-1": 28, "speed_km_per_s": 3.8, "lifetime_ps": 120, "percent_of_heat": 3.8}, {"branch": 1, "at": "q = (0, 1/3, 1/7)", "equivalent_wavevectors": 4, "frequency_cm-1": 47, "speed_km_per_s": 3.8, "lifetime_ps": 51, "percent_of_heat": 3.8}, {"branch": 2, "at": "q = (0, 0, 1/7)", "equivalent_wavevectors": 2, "frequency_cm-1": 40, "speed_km_per_s": 3.9, "lifetime_ps": 74, "percent_of_heat": 3.8}, {"branch": 2, "at": "q = (0, 1/3, 0)", "equivalent_wavevectors": 2, "frequency_cm-1": 31, "speed_km_per_s": 4.2, "lifetime_ps": 97, "percent_of_heat": 3.8}, {"branch": 2, "at": "q = (1/5, 1/3, 1/7)", "equivalent_wavevectors": 8, "frequency_cm-1": 69, "speed_km_per_s": 3.7, "lifetime_ps": 24, "percent_of_heat": 3.7}, {"branch": 5, "at": "q = (0, 1/3, 1/7)", "equivalent_wavevectors": 4, "frequency_cm-1": 83, "speed_km_per_s": 6.2, "lifetime_ps": 15, "percent_of_heat": 3.0}, {"branch": 1, "at": "q = (1/5, 1/3, 1/7)", "equivalent_wavevectors": 8, "frequency_cm-1": 66, "speed_km_per_s": 3.6, "lifetime_ps": 21, "percent_of_heat": 3.0}], "heat_capacity_weighted_anharmonic_linewidth_percent_of_frequency": 1.1, "cubic_forces_at_classical_thermal_displacements_percent_of_harmonic": 16, "four_phonon_percent_of_heat_carrying_phonons_scattering": 4, "tunnelling_percent_of_conductivity": 4}, "ground_state": {"method": "r²SCAN", "program": "dft", "energy_above_hull_meV_per_atom": 0, "magnetic_order": "none"}, "notes_on_the_results": {"notes": ["The conductivity would be 4% higher without four-phonon scattering, and unchanged in the relaxation-time approximation.", "Our own correction for the longest sound waves, which phono3py's mesh samples poorly, gives 18% of the conductivity.", "The grains' walls are taken to scatter every phonon. The conductivity in grains includes 0.47 W/(m K) of tunnelling, which was calculated again with the walls' scattering added to the modes' widths. The values by axis within one grain include tunnelling.", "Tunnelling isn't calculated again for the mean values without four-phonon scattering and with one isotope of each element, but is held at 0.46 W/(m K).", "By the fitted force constants, the lowest optical mode at Γ is 71 cm⁻¹, moving the atoms mostly along a, with 56% of its kinetic energy on Ga and 32% on O (12% on O2); and the lowest mode of the waves that double the cell, at q = (0, 1/2, 0), is 41 cm⁻¹, moving the atoms mostly along a, with 39% of its kinetic energy on Ga, 39% on O and 13% on Si. A mode can be low because its atoms are heavy, so these shares needn't show which atom is held most loosely.", "A separate calculation of its harmonic spectrum, by frozen waves, found no imaginary mode at its own wavevectors."]}, "run_times": {"this_property": ["Drawing of randomly displaced supercells: 6 s on 4 vCPUs (AMD EPYC).", "r²SCAN single point, 74 runs: from 6 s (160 atoms, 2 k-points) to 42 s (160 atoms, 4 k-points) on 16 vCPUs, summing to 23 min.", "r²SCAN DFPT permittivity and Born charges with their ground state (40 atoms, 24 k-points, further k-points of its own for the field's response): 27 s on 16 vCPUs (Intel Xeon).", "phono3py and FourPhonon, phonon Boltzmann transport with three-phonon scattering and randomly sampled four-phonon processes, after a fit of force constants to given forces (40 atoms, 105 three-phonon q-points): 16 min on 16 vCPUs (Intel Xeon).", "Together these used 11 vCPU-hours."]}}